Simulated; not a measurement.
{"formula": "V2NiPt5", "space_group": "Pbam", "property": "magnetic ground state among collinear orders", "method": {"name": "r²SCAN", "program": "dft", "known_error": "On metals of V to Ni other than oxides and halides in our tests, it told rightly whether a magnet has a net moment or is an antiferromagnet in 82 of 96, made strong magnets' net moments 14% too large on average, and gave moments to 13 of 22 that have no magnetic order. Its competing phases and elements may have used any of our builds. Put on one zero, their energies agreed within 0.13 meV per atom in nine of ten, but about one magnetic run in fifty ended in another state."}, "notes": ["The moments are spins alone, and a site's is that within a sphere whose radius is about 0.4 of its atom's shortest bond.", "A label such as Pt1 counts that element's sites, in the structure's order.", "The values with spin–orbit coupling rest on a further run, with no atom moved and the spins started along c. All the others leave it out.", "The polarisation is averaged over about 0.1 eV.", "Moments that are too large can reverse the polarisation's sign, as they do in iron.", "In our tests r²SCAN made most magnetic metals' net moments too large, a few by over half. A weak moment can be several times too large, and even a large one may not be real."], "caution": "Some of these results are doubtful; see the notes after them.", "structure": {"cell": {"a": 5.439, "b": 10.853, "c": 3.866}, "sites": [["V", "4g", 0.2439, 0.3749, 0], ["Ni", "2b", 0, 0, 0.5], ["Pt", "2d", 0, 0.5, 0.5], ["Pt", "4g", 0.2337, 0.1178, 0], ["Pt", "4h", 0.0126, 0.7538, 0.5]], "relaxed_in": "r²SCAN", "starting_structure": "a calculated one from the Alexandria database"}, "values": {"magnetic_order": "ferrimagnetic", "kind_of_order_is_decided_in_this_method": true, "net_moment_μB_per_formula_unit": 2.29, "magnetisation_T": 0.23, "site_moments_μB": {"V": 1.65, "Ni": -0.66, "Pt1": -0.15, "Pt2": -0.15, "Pt3": -0.14}, "spin_polarisation_at_fermi_level_percent": 84, "with_spin_orbit": {"sizes_of_spin_moments_μB": {"V": 1.63, "Ni": 0.6}, "net_spin_moment_μB_per_formula_unit": 2.39}, "without_it_on_the_same_k_points": {"sizes_of_spin_moments_μB": {"V": 1.65, "Ni": 0.66}, "net_spin_moment_μB_per_formula_unit": 2.31}, "list_of_orders": [{"order": "the ground state's order (spins opposed in all of the Ni–V pairs at 2.74 Å, none of the V–V pairs at 3.80 Å and none at 3.87 Å)", "energy_meV_per_magnetic_atom": 0}, {"order": "spins opposed in half of the Ni–V pairs at 2.74 Å, all of the V–V pairs at 3.80 Å and all at 3.87 Å (0.3 μB on Ni)", "energy_meV_per_magnetic_atom": 36}, {"order": "spins opposed in all of the V–V pairs at 3.80 Å and all at 3.87 Å (0.1 μB on Ni)", "energy_meV_per_magnetic_atom": 36}]}, "ground_state": {"method": "r²SCAN", "program": "dft", "energy_above_hull_meV_per_atom": 26}, "notes_on_the_results": {"notes": ["By their coarse meshes of k-points, the list's energies can be several meV off.", "Spins are opposed in all of the Ni–V pairs at 2.74 Å and in none of the V–V pairs at 3.80 Å.", "This is the lowest state found from 26 collinear starts. The list's distances and energies, per V or Ni atom, are from rougher runs with fewer k-points, on the structure relaxed from parallel spins. Some spins of a parallel start turned over by themselves, so there is no relaxed parallel state to compare with. The list leaves out further states, from +45 up."]}}